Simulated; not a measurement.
{"formula": "CaCuGa2Al", "space_group": "I-4m2", "property": "Bader charges", "method": {"name": "r²SCAN, with Bader's analysis of the density", "program": "our DFT code", "known_error": "In our tests on over 100 crystals, our DFT code's and VASP's mean charges of an element differed by 0.01 e in the median, and by about 0.3 e at most, in perchlorates, where our DFT code's match a calculation with all the electrons."}, "notes": ["A Bader charge is not an oxidation state: in a salt it's usually smaller, and in an alloy it also counts how the atoms share the space.", "Our own script averages the atoms' charges, and gives any maximum of the density on a bond between two like atoms of a non-metal or metalloid to those atoms.", "Electrons between the atoms, as in an electride, count as an atom's unless the density has a maximum there."], "values": {"mean_charges_e": {"Ca": 1.38, "Cu": -0.43, "Ga": -1.16, "Al": 1.36}, "mean_basin_volumes_Å3": {"Ca": 14.0, "Cu": 17.6, "Ga": 24.6, "Al": 10.8}}, "structure": {"cell": {"a": 4.078, "c": 11.016}, "sites": [["Ca", "2a", 0, 0, 0], ["Cu", "2c", 0, 0.5, 0.25], ["Ga", "4e", 0, 0, 0.3865], ["Al", "2d", 0, 0.5, 0.75]], "relaxed_in": "r²SCAN", "starting_structure": "a calculated one from the Alexandria database"}, "ground_state": {"method": "r²SCAN", "program": "our DFT code", "energy_above_hull_meV_per_atom": 43, "magnetic_order": "none"}, "run_times": {"this_property": ["Our DFT code, r²SCAN single point with Bader charges (5 atoms, 972 k-points): 16 s on 4 vCPUs (AMD EPYC)."]}}